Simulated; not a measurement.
{"formula": "Cu2MnGeTe2S2", "space_group": "C2", "property": "magnetic ground state among collinear orders", "method": {"name": "r²SCAN", "program": "dft", "known_error": "On insulators without a U in our tests, it told rightly whether a magnet has a net moment or is an antiferromagnet in 124 of 135, missed measured ordered moments by 0.4 μB on average, and gave an order to 9 of 22 that really have none. Its competing phases and elements may have used one too. Put on one zero, their energies agreed within 0.13 meV per atom in nine of ten, but about one magnetic run in fifty ended in another state."}, "notes": ["The moments are spins alone, and a site's is that within a sphere whose radius is about 0.4 of its atom's shortest bond.", "The values with spin–orbit coupling rest on a further run, with no atom moved and the spins started along c. All the others leave it out."], "caution": "Some of these results are doubtful; see the notes after them.", "structure": {"cell": {"a": 12.451, "b": 5.735, "c": 5.756, "beta": 116.05}, "sites": [["Cu", "4c", 0.2496, 0, 0.3016], ["Mn", "2a", 0, 0.5437, 0], ["Ge", "2b", 0, 0.9681, 0.5], ["Te", "4c", 0.1365, 0.237, 0.8784], ["S", "4c", 0.1272, 0.7549, 0.3899]], "relaxed_in": "r²SCAN", "starting_structure": "a calculated one from the Open Quantum Materials Database"}, "values": {"magnetic_order": "antiferromagnetic", "kind_of_order_is_decided_in_this_method": true, "net_moment_μB_per_formula_unit": 0.0, "site_moments_μB": {"Mn": [4.17, -4.17]}, "with_spin_orbit": {"sizes_of_spin_moments_μB": {"Mn": 4.16}}, "without_it_on_the_same_k_points": {"sizes_of_spin_moments_μB": {"Mn": 4.17}}, "list_of_orders": [{"order": "the ground state's order (spins opposed in all of the Mn–Mn pairs at 5.74 Å, none at 5.76 Å and half at 6.85 Å)", "energy_meV_per_magnetic_atom": -13.8}, {"order": "spins opposed in none of the Mn–Mn pairs at 5.74 Å, all at 5.76 Å and none at 6.85 Å", "energy_meV_per_magnetic_atom": -12.2}, {"order": "spins opposed in none of the Mn–Mn pairs at 5.74 Å, all at 5.76 Å and all at 6.85 Å", "energy_meV_per_magnetic_atom": -11.5}, {"order": "spins opposed in none of the Mn–Mn pairs at 5.74 Å, none at 5.76 Å and all at 6.85 Å", "energy_meV_per_magnetic_atom": -6.7}, {"order": "parallel spins", "energy_meV_per_magnetic_atom": 0}]}, "ground_state": {"method": "r²SCAN", "program": "dft", "energy_above_hull_meV_per_atom": 69}, "notes_on_the_results": {"notes": ["By their coarse meshes of k-points, the list's energies can be several meV off.", "Spins are opposed in all of the Mn–Mn pairs at 5.74 Å and in none at 5.76 Å. The spins form alternating (110) layers, 5.1 Å apart.", "This is the lowest state found from six collinear starts. The list's distances and energies, per Mn, are from rougher runs with fewer k-points, on the structure relaxed from parallel spins. With the full k-points, and relaxed only where that promised a gain, this state lies 12.8 meV per Mn below parallel spins. Relaxing this order promised next to no gain, so its structure is the one to which the parallel start relaxed. The list leaves out further states, from −6.6 up.", "Without a U, the gap in r²SCAN of a compound with moments on an open d shell can be several times too narrow."]}}